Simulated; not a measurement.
{"material": "amorphous Si₄₄Se₅₆", "family": "selector and phase-change alloys", "design": {"base": "Se", "second": "Si", "second_percent": 44, "third": null, "third_percent": 0, "fourth": null, "fourth_percent": 0}, "nominal_atomic_percent": {"Se": 56.0, "Si": 44.0}, "method": "One cell of this glass, which learned potentials quenched from the melt and DFT then relaxed. One cell's values scatter about the glass's. The melts were cooled under a load, which was chosen to bring six trial glasses near their measured densities. So fast a quench leaves more disorder than a real glass has, and the composition may really crystallise or unmix. VASP then calculated the cells in r²SCAN+rVV10 at one k-point, without spin. A cell counts as relaxed if no force is over 0.15 eV/Å. A learned potential proposes how the ions follow a strain or a field, and directions in which it slides are pinned. That can leave one cell's modulus a fifth too high. The moduli are Voigt's averages, an upper bound. Neighbours are counted within 0.4 Å of the sum of their covalent radii but not across four-membered rings, and their means are over the atoms. The mean bond length averages each kind of bond's median. The formation energy is from the elements' crystals and molecules, whose runs had their own cutoff and k-meshes, with no correction. The electrons' responses are plain r²SCAN's. The spectrum is of independent electrons on a finer mesh, with the empty bands raised by HSE06's shift. Tauc's line is fitted where α is 100,000 to 400,000 per cm. The index is at 1550 nm, from that spectrum alone. The index leaves out the defects' absorption, below the Tauc gap or under 0.25 eV in r²SCAN. A nearly gapless cell's index can be a fifth from the others'.", "check_against_measurements": {"summary": "Against measurements on chalcogenide films and glasses, this method's mean error, and its root-mean-square error in a change, were: density 3% low and 4% (32 cases, and 1 with no value); Young's modulus 14% low and 20% (32 cases); index 7% high and 11% (18 cases); dielectric constant κ 4% high and 24% (8 cases, and 2 with no value); Tauc gap 22% low and 29% (27 cases). Over amorphous materials of all sorts, they were 1% high and 2% for 50 bond lengths, and 1% high and 13% for 53 coordination numbers. Between like materials the Tauc gap did no better than predicting no change. There were too few cases to judge dielectric constant κ. No formation energy or thermal conductivity was compared.", "properties": {"density": {"bar": "met", "least_change_taken_as_resolved": "10%"}, "Young's modulus": {"bar": "missed, with an error in a change of 20%, against a bar of 13% and 44% for predicting no change", "least_change_taken_as_resolved": "22%"}, "refractive index": {"bar": "missed, with an error in a change of 11%, against a bar of 3.5% and 22% for predicting no change", "least_change_taken_as_resolved": "13%"}, "mean bond length": {"bar": "missed, with an error in a change of 2.7% among films, against a bar of 2% and 22% for predicting no change", "least_change_taken_as_resolved": "4%"}, "mean coordination number": {"bar": "missed, with an error in a change of 13% (15% among films), against a bar of 10% and 69% for predicting no change", "least_change_taken_as_resolved": "17%"}}, "failed": {"Tauc gap, between like materials": "an error in a change of 29%, against a bar of 9% and 24% for predicting no change"}}, "atoms_in_the_cell": {"Se": 56, "Si": 44}, "density_g_per_cm3": 3.341, "youngs_modulus_gpa": 31.768, "mean_coordination": 2.9, "mean_bond_length_angstrom": 2.313, "formation_energy_ev_per_atom": -0.29, "static_dielectric_constant": 7.44, "refractive_index": 2.412, "tauc_gap_ev": 2.046, "bulk_modulus_gpa": 19.996, "shear_modulus_gpa": 12.859, "electronic_dielectric_constant": 5.742, "hse06_gap_between_levels_at_gamma_ev": 1.843, "failures": [], "structure_from_the_learned_potential": {"cubic_cell_side_angstrom": 14.084, "positions_angstrom": {"Se": [[4.939, 1.411, 11.105], [7.776, 2.264, 5.976], [8.789, 1.738, 11.14], [5.257, 4.002, 3.897], [6.538, 5.979, 6.653], [13.633, 4.147, 12.956], [10.009, 7.004, 11.101], [2.242, 4.489, 6.596], [2.891, 7.701, 11.8], [8.058, 12.755, 11.986], [6.657, 13.775, 8.544], [12.353, 2.037, 9.647], [4.777, 11.054, 10.787], [6.205, 11.498, 4.547], [6.61, 9.74, 8.101], [12.766, 5.418, 7.694], [12.129, 8.593, 4.055], [4.251, 8.153, 4.747], [13.263, 8.4, 11.756], [5.792, 6.718, 1.197], [1.833, 10.99, 12.988], [3.459, 10.507, 2.041], [2.003, 3.055, 2.901], [6.92, 5.047, 10.056], [10.13, 11.251, 2.438], [4.498, 2.501, 0.686], [0.558, 0.043, 4.798], [4.831, 2.952, 7.659], [0.723, 8.007, 6.481], [7.132, 10.255, 0.589], [12.03, 9.895, 9.0], [9.543, 7.489, 7.528], [11.513, 1.918, 5.926], [13.725, 12.958, 11.017], [11.518, 6.158, 1.049], [9.94, 4.131, 8.615], [1.833, 1.197, 12.725], [9.535, 0.149, 3.825], [4.145, 0.465, 4.791], [2.837, 4.349, 10.732], [12.451, 11.234, 13.688], [9.614, 10.798, 5.83], [7.972, 0.797, 0.614], [9.975, 5.032, 5.31], [10.22, 13.099, 8.889], [2.766, 10.942, 7.196], [3.669, 7.48, 8.316], [12.513, 2.32, 2.246], [13.66, 5.53, 4.022], [7.581, 4.079, 13.218], [2.034, 13.688, 1.666], [6.258, 7.778, 11.549], [1.942, 1.092, 8.814], [13.457, 12.968, 7.55], [0.336, 8.457, 1.288], [4.884, 12.936, 13.629]], "Si": [[5.559, 13.406, 3.378], [9.414, 6.01, 2.007], [10.746, 2.126, 3.713], [0.024, 9.661, 13.458], [7.504, 0.717, 2.869], [10.922, 9.938, 0.731], [2.802, 2.138, 10.908], [8.643, 10.654, 11.35], [1.603, 10.239, 9.131], [6.704, 8.605, 2.159], [6.789, 2.727, 0.765], [6.825, 1.881, 8.004], [1.439, 7.943, 8.777], [8.086, 3.139, 9.507], [10.012, 10.869, 9.41], [2.266, 0.867, 3.533], [0.354, 5.677, 6.152], [5.124, 9.841, 3.404], [6.628, 9.73, 10.453], [3.096, 8.79, 6.567], [9.299, 4.029, 3.34], [13.722, 3.862, 9.145], [2.809, 9.928, 11.182], [8.902, 5.956, 9.427], [0.907, 2.844, 7.517], [8.842, 9.735, 7.707], [8.562, 7.799, 3.415], [8.41, 6.623, 5.516], [7.157, 3.057, 3.031], [14.0, 3.267, 3.727], [12.184, 8.217, 1.775], [4.071, 0.927, 13.183], [8.965, 9.551, 13.44], [13.668, 11.465, 9.266], [10.055, 9.538, 3.935], [6.119, 3.833, 5.969], [0.527, 4.764, 11.164], [13.784, 0.314, 9.283], [4.077, 12.684, 1.656], [8.407, 13.846, 10.054], [8.291, 7.495, 12.603], [13.773, 1.982, 5.637], [0.849, 7.077, 10.912], [7.797, 6.025, 0.28]]}}, "structure_relaxed_by_dft": {"cubic_cell_side_angstrom": 14.115, "positions_angstrom": {"Se": [[5.01, 1.53, 11.201], [7.854, 2.456, 6.05], [8.815, 1.484, 11.16], [5.279, 4.211, 4.083], [6.58, 6.201, 6.884], [13.702, 4.273, 12.98], [10.103, 5.953, 11.917], [2.25, 4.461, 6.555], [2.889, 7.665, 11.722], [8.026, 12.505, 11.843], [6.59, 13.755, 8.487], [12.506, 2.01, 9.727], [4.974, 10.874, 10.974], [6.279, 11.692, 4.512], [6.627, 9.611, 8.021], [12.828, 5.468, 7.76], [12.199, 8.777, 3.862], [4.411, 8.24, 4.7], [13.288, 8.491, 11.541], [5.67, 6.857, 1.312], [1.904, 10.923, 12.955], [3.495, 10.65, 2.092], [1.848, 3.128, 2.816], [6.974, 4.784, 10.112], [10.122, 11.317, 2.223], [4.425, 2.423, 0.865], [0.444, 0.099, 4.695], [4.909, 3.01, 7.74], [0.778, 8.048, 6.41], [7.14, 10.206, 0.326], [12.153, 9.934, 8.725], [9.707, 7.689, 9.066], [11.529, 2.02, 6.092], [13.869, 12.942, 10.963], [11.411, 6.164, 1.115], [10.025, 3.994, 8.719], [1.854, 1.276, 12.69], [9.488, 0.28, 3.933], [4.05, 0.623, 4.751], [2.849, 4.422, 10.677], [12.514, 11.244, 13.582], [9.661, 10.644, 5.748], [7.932, 0.904, 0.717], [9.881, 5.481, 5.535], [10.164, 12.973, 8.735], [2.865, 10.949, 7.177], [3.679, 7.407, 8.236], [12.312, 2.481, 2.363], [13.608, 5.621, 4.079], [7.228, 4.182, 13.316], [2.009, 13.757, 1.614], [6.445, 7.516, 11.494], [2.043, 1.14, 8.766], [13.566, 13.049, 7.511], [0.287, 8.32, 1.041], [4.865, 13.004, 13.626]], "Si": [[5.523, 13.584, 3.403], [9.32, 6.054, 2.112], [10.643, 2.316, 3.944], [0.026, 9.645, 13.313], [7.47, 0.862, 2.977], [10.937, 9.978, 0.551], [2.869, 2.211, 10.891], [8.755, 10.453, 11.117], [1.676, 10.261, 9.086], [6.752, 8.739, 2.082], [6.7, 2.815, 0.893], [6.856, 1.827, 8.014], [1.483, 7.978, 8.702], [8.187, 2.941, 9.556], [9.95, 10.662, 9.01], [2.167, 0.948, 3.466], [0.369, 5.715, 6.18], [5.22, 9.997, 3.389], [6.748, 9.474, 10.34], [3.198, 8.798, 6.516], [9.227, 4.265, 3.664], [13.788, 3.871, 9.162], [2.903, 9.904, 11.12], [9.066, 5.671, 9.9], [0.912, 2.85, 7.516], [8.807, 9.068, 7.334], [8.516, 7.891, 3.392], [8.317, 7.193, 5.697], [7.112, 3.208, 3.162], [13.917, 3.364, 3.758], [12.178, 8.26, 1.635], [4.078, 0.983, 13.238], [9.04, 9.461, 13.272], [13.749, 11.481, 9.166], [10.069, 9.617, 3.776], [6.214, 4.075, 6.15], [0.541, 4.81, 11.15], [13.931, 0.307, 9.274], [4.09, 12.817, 1.648], [8.399, 13.689, 9.969], [8.407, 7.298, 12.739], [13.763, 2.026, 5.645], [0.843, 7.113, 10.807], [7.646, 6.048, 0.439]]}}, "run_times": ["melt and quench on a learned NEP in LAMMPS, and an anneal on PET-MAD-S 1.6, 6 runs (100 atoms): 1,025 to 1,618 s each on 4 vCPUs (AMD EPYC).", "r²SCAN+rVV10 relaxation in VASP, 6 runs (100 atoms): 520 to 2,048 s each on 16 vCPUs (AMD EPYC, Intel Xeon).", "r²SCAN response to a field in VASP, 4 runs (100 atoms): 1,579 to 2,584 s each on 16 vCPUs (AMD EPYC, Intel Xeon).", "r²SCAN+rVV10 force constants in VASP, 4 runs (100 atoms): 513 to 902 s each on 16 vCPUs (AMD EPYC, Intel Xeon).", "r²SCAN+rVV10 elastic constants in VASP, 6 runs (100 atoms): 1,045 to 1,796 s each on 16 vCPUs (AMD EPYC, Intel Xeon).", "HSE06 levels in VASP, 4 runs (100 atoms): 82 to 238 s each on 16 vCPUs (AMD EPYC, Intel Xeon).", "r²SCAN optical spectrum in VASP, 4 runs (100 atoms): 443 to 926 s each on 16 vCPUs (AMD EPYC, Intel Xeon)."]}